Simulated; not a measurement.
{"formula": "AgRhS2", "space_group": "P2_1/m", "property": "lattice thermal conductivity", "of": {"temperature_K": 300}, "method": {"name": "the phonons' Boltzmann equation with three-phonon, four-phonon and isotope scattering, and wave-like tunnelling between branches, on forces from r²SCAN", "program": "The DFT code, phono3py 4.13 and FourPhonon 1.3, with our own scripts for the force constants", "known_error": "In our tests near 300 K, some in PBEsol, crystals that were too anharmonic for this method or had imaginary modes came out at 0.3 to 4 times the measured value."}, "notes": ["Wavevectors q are in the reciprocal axes of the conventional cell.", "The remaining notes are on the crystal's structure and ground state.", "r²SCAN puts Cu's and Ag's filled d levels too high, so such a compound's gap is typically 0.6 to 1.1 eV too narrow, and can close."], "caution": "Some of these results are doubtful; see the notes after them.", "values": {"conductivity_W_per_m_K": null}, "structure": {"cell": {"a": 6.127, "b": 3.534, "c": 7.43, "beta": 105.97}, "sites": [["Ag", "2e", 0.2211, 0.25, 0.001], ["Rh", "2e", 0.7501, 0.25, 0.4971], ["S", "2e", 0.1362, 0.25, 0.6691], ["S", "2e", 0.3576, 0.25, 0.333]], "relaxed_in": "r²SCAN", "starting_structure": "a calculated one from the Open Quantum Materials Database"}, "ground_state": {"method": "r²SCAN", "program": "dft", "energy_above_hull_meV_per_atom": 0, "magnetic_order": "none"}, "notes_on_the_results": {"notes": ["The conductivity isn't settled, since at 300 K the calculated widths of its phonons are on average 8.8% of their frequencies, and we trust this perturbation theory only up to 8%. Without four-phonon scattering, whose calculated rates are unsure once they are so high, the mean width would be 1.8%. The fitted force constants give no imaginary phonon.", "The solution itself came to 10.0 W/(m K), as a mean over directions. That and the figures below may be far off, and count as no values. In our tests, crystals that were too anharmonic mostly came out at 0.4 to 0.9 times their measured conductivities, but CuI at 4 times. The force constants were fitted to the forces in 178 randomly displaced supercells, with Born charges found by perturbation theory with r²SCAN.", "By direction, the solution came to 11.1 W/(m K) along a, 11.8 along b and 7.31 along c, and its principal values are 7.08, 11.1 and 11.8. The lowest lies 2° from the normal to a and b.", "The heat capacity is 1.90 MJ/(m³ K). In displacements as large as classical thermal motion's, the cubic forces are 15% of the harmonic ones. The strongest bonds set that figure, which says little of a loosely held atom. Over all the modes, most of which carry little heat, the phonons' widths are on average 8.8% of their frequencies, and would be 1.8% without four-phonon scattering. Four-phonon collisions make 22% of the scattering of those that carry the heat.", "Half of the heat is carried by phonons below 122 cm⁻¹, and nine tenths below 207, in a spectrum that reaches 410 and whose widest gap runs from 247 to 278. Half is carried by free paths of over 26 nm, in modes that hold 6.1% of the heat capacity. Half is carried by phonons that are faster than 3.1 km/s, and half by those that live longer than 8.1 ps. These medians follow whichever modes still carry the heat, so more scattering can raise them.", "By frequency, in steps of 25 cm⁻¹ from zero, the shares of the heat are 5, 1, 4, 16, 26, 16, 13, 7, 5 and 3%, with 3% above 250. By branch, counted from the lowest at each wavevector, the first 6 carry 5, 1, 0, 0, 15 and 14%, and the other 18 together 65%.", "These are the 8 modes with the largest shares of the heat on this mesh of 1,377 wavevectors, each with its number of equivalent wavevectors, its frequency, speed and lifetime, and their joint share: branch 1 at q = (1/9, 0, 0), ×2, 13 cm⁻¹, 4.3 km/s, 97 ps, 1.4%; branch 1 at q = (1/9, 1/17, 0), ×4, 15 cm⁻¹, 3.9 km/s, 59 ps, 1.1%; branch 1 at q = (0, 1/17, 0), ×2, 7 cm⁻¹, 1.4 km/s, 190 ps, 0.3%; branch 7 at q = (1/9, 3/17, 0), ×4, 115 cm⁻¹, 5.1 km/s, 12 ps, 0.3%; branch 7 at q = (1/9, 3/17, −1/9), ×4, 114 cm⁻¹, 5.1 km/s, 12 ps, 0.3%; branch 7 at q = (2/9, 2/17, −2/9), ×4, 106 cm⁻¹, 5.0 km/s, 12 ps, 0.3%; branch 6 at q = (1/9, 2/17, 4/9), ×4, 75 cm⁻¹, 4.8 km/s, 12 ps, 0.2%; branch 7 at q = (2/9, 2/17, 0), ×4, 108 cm⁻¹, 5.0 km/s, 11 ps, 0.2%. The modes nearest Γ also stand for the longer waves that the mesh misses, so their shares, and those of the lowest frequencies, depend on the mesh. The four-phonon rates are sampled at random, so the lifetime and share of a mode that is scattered mostly that way can be far off.", "It would be 71% higher without four-phonon scattering, 1% higher with one isotope of each element, and 1% lower by relaxation times, which treat every collision as resisting the flow. The rise without four-phonon scattering is more than those collisions' share suggests, partly since it rests on modes with little other scattering, which are sampled coarsely. Tunnelling between modes gives 1% of it, or 0.11 W/(m K), which is left out of the shares of the heat above. In grains of 100 nm, whose walls scatter every phonon, it is 7.88 W/(m K), or 79% as much. Of the heat in those grains, tunnelling aside, half is carried below 128 cm⁻¹ and nine tenths below 211, and the lowest three branches carry 3%. With tunnelling, the conductivity within such a grain is 8.92 W/(m K) along a, 9.47 along b and 5.53 along c.", "By the fitted force constants, the lowest optical mode at Γ is 32 cm⁻¹, moving the atoms mostly along a, with 98% of its kinetic energy on Ag; and the lowest mode of the waves that double the cell, at q = (1/2, 1/2, 1/2), is 16 cm⁻¹, moving the atoms mostly along b, with 98% of its kinetic energy on Ag. Under 40 cm⁻¹ the fit can be off by tens of cm⁻¹, and can hide a weak instability. A mode can be low because its atoms are heavy, so these shares needn't show which atom is held most loosely.", "At 300 K its phonons are strongly damped. Heat then also shifts their frequencies, which is left out, and can change the value by a third or more. The crystal is taken as perfectly ordered, and any mixing of its elements on one kind of site, as in a solid solution, would usually lower the conductivity, and greatly if their masses differ widely.", "A separate calculation of its harmonic spectrum, by frozen waves, found no imaginary mode at its own wavevectors."]}, "run_times": {"this_property": ["Drawing of randomly displaced supercells: 1 s on 4 vCPUs (AMD EPYC).", "r²SCAN single point, 70 runs: from 7 s (40 atoms, 10 k-points) to 19 s (40 atoms, 24 k-points) on 16 vCPUs (AMD EPYC), summing to 12 min.", "r²SCAN single point, 112 runs: from 10 s (24 atoms, 10 k-points) to 31 s (40 atoms, 2×2×2 k-mesh) on 4 vCPUs (AMD EPYC), summing to 34 min.", "r²SCAN DFPT permittivity and Born charges with their ground state (8 atoms, 144 k-points, further k-points of its own for the field's response): 38 s on 16 vCPUs (AMD EPYC).", "phono3py and FourPhonon, phonon Boltzmann transport with three-phonon scattering and randomly sampled four-phonon processes, after a fit of force constants to given forces (8 atoms, 1,377 three-phonon q-points): 7.0 min on 16 vCPUs (AMD EPYC).", "Together these used 7.6 vCPU-hours."]}}